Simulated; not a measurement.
{"formula": "PbPuF6", "space_group": "R-3m", "property": "relaxed structure and formation energy", "method": {"name": "r²SCAN", "program": "dft", "known_error": "On compounds of Pa to Cm in our tests, with or without rVV10, it missed over 50 measured formation enthalpies by 0.07 to 0.08 eV per atom and 147 volumes by 2.2% on average."}, "notes": ["A learned potential took the relaxation's first steps, and DFT finished it. No distortion of lower symmetry was looked for, except any that an order of spins or orbitals brings, so the crystal may be unstable against one.", "The values with spin–orbit coupling rest on a further run, with no atom moved and the spins started along c. All the others leave it out. With Pa to Cm we haven't tested the coupling's effect on the formation energy against measurement, and it can differ much between functionals and between programs.", "The hull is built from a list of measured and predicted phases of these elements, in the same method. Most of those were relaxed by a learned potential and then loosely by DFT, which in a few left the potential's cell as it was.", "In our tests the cohesive energies of Th to Cm missed by up to 1 eV per atom.", "Without spin–orbit coupling, which lowers free atoms of Tl, Pb, Bi and Po, the cohesive energy is too high.", "The density takes Pu's mass number as 244.", "The formation energy is relative to fcc Pb, distorted δ-Pu (not its usual form, antiferromagnetic in r²SCAN, unlike the real metal) and F₂ molecules.", "A partly filled 5f shell has several states in r²SCAN, and a calculation can end in one that is up to 0.1 eV per atom above the lowest, with another gap and another ranking of the magnetic orders. An order of the 5f electrons can distort a crystal far more here than it really does: in our tests it strained a cubic one by 3.5%.", "The moments on plutonium are the spins alone, without the orbital moment, which opposes the spin and is usually as large or larger. The real moments on plutonium, and their order, may be quite different, or they may vanish.", "Plutonium has no stable isotope, so this crystal is radioactive.", "r²SCAN can choose the wrong magnetic order, or give one to a crystal that really has none."], "caution": "Some of these results are doubtful; see the notes after them.", "structure": {"cell": {"a": 6.391, "c": 16.564}, "sites": [["Pb", "3a", 0, 0, 0], ["Pu", "3b", 0, 0, 0.5], ["F", "18h", 0.1557, 0.8443, 0.5789]], "relaxed_in": "r²SCAN", "before_relaxation": {"source": "a calculated one from the Open Quantum Materials Database", "left_out_as_compressed": true, "compared_with": "the relaxed cell, which is over 3% larger"}}, "values": {"formation_energy_eV_per_atom": -3.321, "energy_above_hull_meV_per_atom": 74, "cohesive_energy_eV_per_atom": 4.74, "band_gap_eV": 1.21, "gap_is_direct": false, "least_direct_gap_eV": 1.4, "density_g_per_cm3": 4.81, "volume_Å3_per_atom": 24.41, "magnetic_order": "ferromagnetic", "kind_of_order_is_decided_in_this_method": false, "net_moment_μB_per_formula_unit": 4.0, "formation_energy_with_spin_orbit_eV_per_atom": -3.293, "band_gap_with_spin_orbit_eV": 1.28, "dimensions_of_bonding": 3, "is_polar": false, "nearest_neighbours_Å": {"Pu–F": 2.16, "Pb–F": 2.44}, "neighbours": {"Pb": "6 F at 2.44 Å [PbF₆ octahedron]", "Pu": "6 F at 2.16 Å [PuF₆ octahedron]", "F": "1 Pu at 2.16 Å and 1 Pb at 2.44 Å"}, "lowest_mixture_of_other_formulas": [{"formula": "PuF4", "space_group": "C2/c", "share_of_atoms": 0.625, "formation_energy_eV_per_atom": -3.897, "structure_is_from": "the Materials Project"}, {"formula": "PbF2", "space_group": "Fm-3m", "share_of_atoms": 0.375, "formation_energy_eV_per_atom": -2.557, "structure_is_from": "the Materials Project"}], "energy_above_that_mixture_meV_per_atom": 74}, "notes_on_the_results": {"notes": ["The crystal's relaxation began in space group Fm-3m with 8 atoms in the primitive cell, and didn't keep that symmetry.", "Through its 6 F, Pb shares corners with 6 Pu. Through its 6 F, Pu shares corners with 6 Pb.", "Another structure of this formula, one from OQMD in space group Fm-3m, lies 22 meV per atom above the crystal.", "The magnetic order is undecided, since the lowest states are too close to rank with confidence.", "The gap depends on the order: in r²SCAN and on the same k-points, another state, with opposed spins and no net moment, has a gap that is 0.14 eV wider.", "The band gap is indirect, from the zone-boundary point k = (0, 0, 1.5) to the zone-boundary point k = (0, 0.5, 1). Both edges of the gap belong to the majority spin. The least direct gap within one spin lies at the zone-boundary point k = (0, 0, 1.5). r²SCAN puts the filled 5f levels of plutonium too high and the empty ones too low, so the real gap may be much wider than r²SCAN's, as it was by 1.5 to 2 eV in our tests of three dioxides. Here k is in the reciprocal axes of the conventional cell."]}, "run_times": {"relaxation_and_ground_state": ["The learned potential PET-OMat, first guess at the structure, which DFT may not use (8 atoms): 10 s on 4 vCPUs (AMD EPYC).", "r²SCAN single point, 7 runs (spin-polarised): from 10 s (8 atoms, 4×4×4 k-mesh, light settings) to 67 s (8 atoms, 6×6×6 k-mesh) on 4 vCPUs (Intel Xeon), summing to 3.6 min.", "r²SCAN single point, 2 runs (16 atoms, 108 k-points, spin-polarised): 39 to 58 s each on 16 vCPUs (Intel Xeon).", "r²SCAN relaxation (8 atoms, 4×4×4 k-mesh, spin-polarised, 4 steps): 29 s on 4 vCPUs (Intel Xeon).", "r²SCAN relaxation (16 atoms, 108 k-points, spin-polarised, 7 steps): 81 s on 16 vCPUs (Intel Xeon).", "r²SCAN single point with band energies (8 atoms, 6×6×6 k-mesh, bands at 50 k-points, spin-polarised): 22 s on 16 vCPUs (Intel Xeon).", "r²SCAN single point with band energies, 3 runs (8 atoms, spin-polarised): from 23 s (3×3×3 k-mesh, bands at 11 k-points) to 63 s (6×6×6 k-mesh, bands at 13 k-points) on 4 vCPUs (Intel Xeon), summing to 2.4 min.", "r²SCAN+SOC single point with band energies (8 atoms, 3×3×3 k-mesh, bands at 11 k-points): 57 s on 4 vCPUs (Intel Xeon).", "Together these used 84 vCPU-minutes."]}}